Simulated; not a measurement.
{"formula": "Ba3AlSe4Cl", "space_group": "Pnma", "property": "orbital make-up of the electronic states", "method": {"name": "r²SCAN+rVV10, with Löwdin's projections of the states", "program": "our DFT code", "known_error": "In our tests on 61 crystals, our DFT code and VASP agreed within 0.05 eV on a centre and 1 point on a share nine times in ten, but another choice of orbitals often changes a share by 10 to 60% of itself, and typically moves a centre by 0.1 eV, or by 0.3 for an early metal's d and 0.7 for a metal's p."}, "notes": ["Our DFT code projects the states on free atoms' orbitals, made orthogonal by Löwdin's method, and our own script averages over energy, so counts and shares are approximate.", "A shell's centre is the mean energy of the middle 80% of its filled states, over all its element's atoms, and its marks are the means around their 10% and 90% points. Its count includes its share of the bonds, so a formally empty shell has one too.", "Energies are from the valence-band top, and states are counted down to −17 eV. A shell may have gaps between its marks, so its centre is a mean and needn't be a level. Weight in a distant band can pull a mark far out, and the centre too.", "The shares of the highest filled and the lowest empty state are means over any states that are degenerate with them. Those within 0.3 eV can differ, since a flatter band nearby can outweigh that state.", "The rest of the states lies in shells that aren't named, such as most elements' outer s, or in no orbital, as between the atoms. Most metals' empty p shells aren't projected on, so their neighbours' counts and shares take in part of that weight.", "The empty d shell of Ba is projected on for the shares, and not for the counts.", "The d shell of Ba is wide enough to take in part of the neighbours' states, so its weight in the filled states can be too high.", "These states are calculated without spin–orbit coupling, which would split Ba 5p and Se 4p.", "The remaining notes are on the crystal's structure and ground state.", "The gap in r²SCAN+rVV10 is typically 20 to 30% too narrow, by our tests."], "structure": {"cell": {"a": 12.671, "b": 9.872, "c": 8.732}, "sites": [["Ba", "4c", 0.0107, 0.25, 0.085], ["Ba", "8d", 0.1699, 0.0203, 0.5814], ["Al", "4c", 0.392, 0.25, 0.8132], ["Se", "4c", 0.2089, 0.25, 0.8654], ["Se", "4c", 0.4933, 0.25, 0.0399], ["Se", "8d", 0.0744, 0.5451, 0.1888], ["Cl", "4c", 0.2702, 0.25, 0.3386]], "relaxed_in": "r²SCAN+rVV10", "starting_structure": "a measured one from the Crystallography Open Database"}, "values": {"filled_shells": {"Ba 5p": {"electrons_per_atom": 6.0, "centre_eV": -12.39, "lower_mark_eV": -13.0, "upper_mark_eV": -11.3}, "Al 3p": {"electrons_per_atom": 1.9, "centre_eV": null, "lower_mark_eV": null, "upper_mark_eV": -2.0}, "Se 4p": {"electrons_per_atom": 5.2, "centre_eV": -1.43, "lower_mark_eV": -3.4, "upper_mark_eV": -0.4}, "Cl 3p": {"electrons_per_atom": 5.8, "centre_eV": -3.14, "lower_mark_eV": -3.4, "upper_mark_eV": -2.3}}, "shares_within_0.3_eV_of_the_valence_band_top_percent": {"Se 4p": 90, "Ba 5d": 7, "Cl 3p": 1, "the rest": 3}, "shares_within_0.3_eV_of_the_conduction_band_bottom_percent": {"Ba 5d": 77, "Se 4p": 4, "Al 3p": 2, "Cl 3p": 1, "the rest": 15}, "shares_of_the_highest_filled_state_percent": {"Se 4p": 92, "Ba 5d": 6, "the rest": 2}, "shares_of_the_lowest_empty_state_percent": {"Ba 5d": 83, "Se 4p": 2, "the rest": 15}}, "ground_state": {"method": "r²SCAN+rVV10", "program": "our DFT code", "energy_above_hull_meV_per_atom": 0, "magnetic_order": "none"}, "notes_on_the_results": {"notes": ["Part of Al 3p lies far down, among the s bands, which pull its lower mark down to −12.7 eV, and can pull its centre too, which comes out at −5.88 eV, so neither is given as a value.", "The highest energy at which Ba 5p holds most of the states is −11.85 eV, with no empty range between that and the next filled states."]}, "run_times": {"this_property": ["Our DFT code, r²SCAN+rVV10 single point with density of states, 2 runs (36 atoms, 3×3×3 k-mesh, 210-point k-mesh for the density of states): 2.6 to 2.7 min each on 16 vCPUs (AMD EPYC).", "Of these, the runs added for the analysis of the shells (methods run: r²SCAN+rVV10) used 43 vCPU-minutes.", "Of these, the runs added for the analysis of the band edges (methods run: r²SCAN+rVV10) used 42 vCPU-minutes.", "A calculation may also rest on runs that weren't added for it."]}}